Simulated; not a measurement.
{"subject": "Segregation of F as an interstitial to the coincidence interface of IrAl(110) with O-terminated α-quartz SiO2(0001)", "series": ["Guests as interstitials at the coincidence interface of IrAl(110) with O-terminated α-quartz SiO2(0001), in which the guest changes", "F as an interstitial at the interfaces of IrAl (CsCl type), in which the other material or the faces that meet changes"], "method": "Plane-wave PAW r²SCAN, at a cutoff of 570 eV, with no spin–orbit coupling, zero-point energy or entropy. The periodic cell has 228 sites and one guest for every 1.27 nm² of the interface, 8.5 Å from its images. Its size is fixed, and its second interface, whose atoms are held, is 12.9 Å away across the IrAl. The learned potential PET-MAD proposed forms at the interface from 66 starts. r²SCAN relaxed 7 of those forms, mostly the likeliest to be lowest. The perfect crystal, in a cell of 128 sites, was searched likewise. Throughout, the perfect crystal included, the guest is an added atom. It may prefer another sort of site, which isn't compared here. A guest beside a vacancy wasn't tried, and a large one may lie lower there. Nor was it tried on the sites of the SiO2 or inside that, where it may lie lower. Relaxations ran to 0.015 eV/Å, looser than the program's default, on 3 k-points with a Gaussian smearing of 0.25 eV. Each energy is a single point on 19 k-points, at a smearing of 0.15 eV, with a search for lower electronic states, extrapolated to no smearing. In those the program solves a few k-points and interpolates to the rest, which isn't its default, and the search's trials take a coarser mesh. The other cells' meshes are about as dense. The other methods are such single points on r²SCAN's lowest structures, scaled to their own volume of IrAl: PBEsol (510 eV, lengths × 0.9984) and RPBE (510 eV, lengths × 1.0128). Neighbours are an element's atoms up to 1.25 times as far as its nearest. A segregation energy is a form's energy less that of the guest's lowest form in the perfect crystal, so a negative one means that the interface binds it. The perfect crystal's lowest form was also relaxed in r²SCAN in a cell of 432 sites. That changes its lowest energy by -0.21 eV in r²SCAN, and the segregation energies count from there. PBEsol and RPBE take r²SCAN's change. Whether the guest would dissolve or precipitate isn't tested.", "known_errors": "In our tests on 6 cases at interfaces, twice the area moved the lowest segregation energy by 0.04 eV on average (8% of the mean size, and at most 0.11 eV), and the change in the work of separation by 0.07 eV on average (8% of the mean size, and at most 0.18 eV). Harder searches on other potentials found a form over 0.05 eV lower, in the bulk or at the interface, in none of 20 random cases, and on the faces in 4 of 20. None of those tests had a compound wire or SiO2. An added guest in a conducting compound has many forms. Perfect IrAl is barely stable against vacancies, and in r²SCAN slightly unstable. ", "lab_check": "Too few measurements could be compared to pass or fail our segregation energies at interfaces. Against the only one, a loosely measured enthalpy at Al's interface with Al₂O₃, r²SCAN bound the guest too weakly, by 57% of the measured size.", "clean_interface": {"method": "r²SCAN", "surface_cells_of_wire_and_partner": [10, 6], "angle_between_their_shortest_lattice_vectors_deg": 0.0, "wire_strain_percent": 0, "partner_principal_strains_percent": [1.4, -0.6], "wire_thickness_A": 12.9, "partner_thickness_A": 11.5, "wire_atoms_in_a_full_layer": 20, "wire_atoms_added_at_the_interface": 6, "wires_outer_layers": [{"atoms": 6, "spacing_from_the_partners_first_layer_A": 0.51}, {"atoms": 20, "spacing_from_the_partners_first_layer_A": 2.4}], "pairs_across_the_interface": {"Al-O": {"shortest_A": 1.7, "within_2.24_A": {"pairs_per_nm2": 14.2, "mean_A": 1.84}}, "Al-Si": {"shortest_A": 3.0}, "Ir-O": {"shortest_A": 3.05}, "Ir-Si": {"shortest_A": 4.02}}, "work_of_separation_J_m2": 6.38, "parted_face": "The faces keep the interface's own arrangement or number of atoms, so they aren't both perfect.", "work_of_adhesion_against_a_perfect_face_J_m2": 5.23, "work_of_parting_one_layer_within_the_wire_J_m2": 3.75, "bonds_that_the_partners_bare_face_formed_A": {"O-O": [1.61, 1.61, 1.61, 1.61, 1.62, 1.62]}, "partner": "Every layer of it has distorted, by 0.19 to 1.0 Å.", "found_by": "learned potentials' searches over translations and the number of the wire's formula units, with the lowest forms relaxed in r²SCAN. The orientation and termination were chosen, and the interface was kept sharp.", "antisites": "The clean interface already has Ir on sites of the crystal's Al (1.3 to 1.4 Å from the plane). Sites here are named by their atoms in the clean cell. So a guest or vacancy in such an atom's place is really on the other sublattice, and its binding includes that antisite's removal, while the other element in its place restores the crystal's order."}, "doubts": ["Some of these results are doubtful; see the notes after them."], "in_the_perfect_crystal": [{"form": "interstitial", "r²SCAN": {"nearest_site_of_the_clean_cell_A": 1.54, "guest_to_neighbours_A": {"Al": [1.78, 1.78], "Ir": [2.22, 2.22, 2.57, 2.57]}, "guest_Voronoi_volume_A3": 9.9, "largest_move_of_the_host_A": 0.35, "guest_Bader_charge_e": -0.99}}], "at_the_interface": [{"form": "interstitial, 0.6 Å from the plane, towards the SiO2", "such_places_per_nm2": 0.79, "r²SCAN": {"nearest_site_of_the_clean_cell_A": 2.14, "guest_to_neighbours_A": {"Al": [1.78, 1.93]}, "guest_Voronoi_volume_A3": 15.3, "largest_move_of_the_host_A": 1.35, "guest_Bader_charge_e": -0.96, "segregation_energy_eV": -5.69}}, {"form": "interstitial, 0.5 Å from the plane, towards the SiO2", "such_places_per_nm2": 0.79, "r²SCAN": {"nearest_site_of_the_clean_cell_A": 1.71, "guest_to_neighbours_A": {"Al": [1.83, 1.87]}, "guest_Voronoi_volume_A3": 17.0, "largest_move_of_the_host_A": 0.75, "guest_Bader_charge_e": -0.95, "segregation_energy_eV": -5.67}}, {"form": "interstitial, 0.5 Å from the plane, towards the SiO2", "such_places_per_nm2": 0.79, "r²SCAN": {"nearest_site_of_the_clean_cell_A": 2.16, "guest_to_neighbours_A": {"Al": [1.79, 1.96]}, "guest_Voronoi_volume_A3": 14.4, "largest_move_of_the_host_A": 1.07, "guest_Bader_charge_e": -0.96, "segregation_energy_eV": -5.62}}, {"form": "interstitial, 0.6 Å from the plane, towards the SiO2", "such_places_per_nm2": 0.79, "r²SCAN": {"nearest_site_of_the_clean_cell_A": 1.63, "guest_to_neighbours_A": {"Al": [1.74], "Ir": [2.36]}, "guest_Voronoi_volume_A3": 17.0, "largest_move_of_the_host_A": 0.45, "guest_Bader_charge_e": -0.85, "segregation_energy_eV": -5.62}}, {"form": "interstitial, 0.9 Å from the plane, towards the SiO2", "such_places_per_nm2": 0.79, "r²SCAN": {"nearest_site_of_the_clean_cell_A": 2.13, "guest_to_neighbours_A": {"Al": [1.86, 1.91], "O": [2.53, 2.53, 2.54, 2.72, 2.94, 2.95]}, "guest_Voronoi_volume_A3": 12.6, "largest_move_of_the_host_A": 0.41, "guest_Bader_charge_e": -0.94, "segregation_energy_eV": -5.52}}, {"form": "interstitial, 0.9 Å from the plane, towards the SiO2", "such_places_per_nm2": 0.79, "r²SCAN": {"nearest_site_of_the_clean_cell_A": 1.79, "guest_to_neighbours_A": {"Al": [1.81, 1.82], "O": [2.41, 2.49, 2.54, 2.55, 2.62]}, "guest_Voronoi_volume_A3": 11.9, "largest_move_of_the_host_A": 0.41, "guest_Bader_charge_e": -0.92, "segregation_energy_eV": -5.44}}], "lowest_form": {"segregation_energy_eV": {"r²SCAN": -5.69, "RPBE": -5.24}, "agreement": "The methods agree on the sign. In r²SCAN and RPBE the interface binds the guest. They span 0.45 eV, or 8% of the largest."}, "cohesion": {"method": "The cell is parted between its two materials by 13 Å of vacuum, with a dipole correction, and relaxed. The change in the work of separation is the guest's energy on the faces less that in its lowest form at the interface (Rice and Wang's measure), so a positive one strengthens it and a negative one embrittles it. This is ideal brittle parting, with no plasticity, and it matters only as far as the guest gathers there. r²SCAN relaxed 3 of the potential's forms on the faces. The two materials stay joined at the cell's second interface.", "lab_check": "This sort missed its lab check, of the sign of a guest's effect on adhesion. With the guest in the lowest form that counted on either face, r²SCAN (in some cases r²SCAN+rVV10) had the right sign in 12 of 13 cases where it lowers a measured adhesion, and in 6 of 11 where it raises one (3 of 11 before we found values on oxides' faces unsound, and stopped counting them). With the guest kept on the wire's face those were 9 of 13 and 9 of 11. Most of the measurements are loose, and a bare face can be far more reactive than a real one.", "doubts": ["The bare oxygen-rich face is far more reactive than a real one, and the lowest way of pairing its oxygens wasn't searched for.", "Some of these results are doubtful; see the notes after them."], "with_the_guest_on_the_face_of_the_wire": {"form": "added, 1.4 Å beyond the outermost plane of the face of IrAl", "r²SCAN": {"guest_to_neighbours_A": {"Al": [1.65]}, "largest_move_of_the_host_A": 0.06, "guest_Bader_charge_e": -0.9, "change_in_work_function_eV": 0.44, "segregation_energy_eV": -7.27}, "change_in_work_of_separation_eV_per_guest": {"r²SCAN": -1.58, "RPBE": -1.78}, "at_this_coverage": {"r²SCAN": {"J_m2": -0.2, "percent_of_the_clean_work": -3.1}}, "agreement": "The methods agree on the sign. In r²SCAN and RPBE it lowers the work of this parting, which may not be the easiest. They span 0.20 eV, or 11% of the largest."}, "with_the_guest_on_the_face_of_the_other_material": "No value is given. That parting may be the easier one.", "notes_on_the_results": {"doubts": ["The clean IrAl parts more easily within itself, so this isn't where the joint would break, and its own atoms may also gain by staying on the other face.", "So its faces are metastable, and the value of a guest that disturbs them is unsure by up to about 1.8 eV."]}}, "structure": {"about": "The lowest form at the interface, relaxed in r²SCAN, in Å, from the guest outwards. The interface is normal to z.", "cell": [[0.0, 8.467, 0.0], [-14.968, 0.0, 0.0], [-0.551, -0.964, 24.381]], "atoms": "F 0.00 0.00 0.00; Al -1.34 1.18 0.03; Al 0.23 -0.25 -1.90; O -2.64 -0.05 0.21; O 1.40 -1.77 1.40; O 1.40 0.80 2.22; Si 2.27 -0.45 1.66; Al 1.07 -2.67 0.00; O -1.29 2.32 1.29; O 3.01 0.05 0.26; Ir -1.35 1.78 -2.30; Ir 1.71 1.86 -2.25; Al -2.98 -0.28 -1.67; Ir -1.35 -2.33 -2.29; O -2.11 -1.17 2.59; Al 3.24 -0.47 -1.64; Ir 1.63 -2.40 -2.25; Al 3.22 1.79 -0.24; Si -3.30 -0.63 1.63; Si 1.13 1.92 3.36; Si -0.51 3.66 1.65; O 0.13 -4.16 0.25; Al 0.01 3.87 -1.70; O 0.73 3.32 2.64; O 3.38 -0.83 2.78; Si -1.56 -2.47 3.39; Ir -1.30 -0.28 -4.32; O -0.07 1.42 4.31; O -1.43 -3.68 2.32; O -0.11 -2.17 4.04; Ir 1.67 -0.30 -4.31; Al 0.19 1.82 -4.28; O -3.98 0.65 2.34; O 3.60 2.78 1.09; O -4.35 -1.73 1.23; Al 0.15 -2.41 -4.28; O -2.60 2.15 4.03; Ir -4.38 1.84 -2.27; Ir -2.84 3.96 -2.07; O 2.48 2.19 4.20; Ir -4.31 -2.38 -2.29; Al -2.86 1.79 -4.29; Ir 4.68 1.78 -2.23; Si 3.68 -2.30 3.38; Al 3.13 4.00 -2.17; Si -1.47 1.65 5.08; O 3.85 -3.36 2.17; Si -4.05 1.89 3.37; Al 3.19 1.80 -4.25; Al -2.80 -2.39 -4.30; O 2.47 -2.78 4.33; Ir 4.71 -2.44 -2.29; Si 1.04 -2.66 5.07; Al 3.17 -2.39 -4.29; Al -5.65 -1.90 0.08; Ir -1.31 3.92 -4.31; O -2.57 -2.90 4.58; O -1.90 0.26 5.78; Ir 1.66 3.95 -4.34; Ir -4.34 -0.29 -4.30; O -4.54 3.22 2.57; Ir -5.95 -0.29 -1.89; Si 4.67 3.85 1.59; Al 5.91 -2.31 -0.16; Al 0.18 -0.30 -6.36; O 5.97 -1.70 1.43; Ir 4.70 -0.30 -4.30; Si 3.50 1.60 5.29; O 3.02 0.15 5.81; O 1.15 -1.59 6.28; Ir 6.36 -0.27 -1.85; O 6.25 0.71 2.44; Al -6.69 1.03 0.04; Ir -1.31 1.81 -6.42; O -5.61 -3.87 0.32; O -6.74 -0.48 1.04; Ir 1.68 1.81 -6.41; O 5.05 -2.18 4.22; O -1.32 2.77 6.23; O 4.96 1.46 4.64; Al -2.81 -0.30 -6.35; O -5.06 1.47 4.58; Ir -1.31 -2.42 -6.42; O 5.64 -4.12 0.33; O 5.59 3.23 2.77; Al -5.62 3.98 -1.45; O 0.67 -4.09 5.72; Ir 1.68 -2.42 -6.42; O -6.56 2.34 1.18; Si -5.84 3.68 1.69; Al 3.19 -0.30 -6.34; O -5.13 -2.46 4.33; Si -3.94 -2.68 5.38; Al 5.95 3.81 -1.45; Ir -4.30 3.94 -4.29; Si 6.05 1.89 3.52; Si 2.04 -0.44 6.95; Si 6.99 -0.69 2.12; Al -5.83 1.83 -4.26; Ir 4.65 3.93 -4.31; Al 0.18 3.93 -6.39; Si -2.80 -0.32 6.99; O -3.84 -1.39 6.35; Al -5.84 -2.41 -4.25; O 1.09 0.69 7.56; Al 6.17 1.84 -4.28; O 3.52 2.59 6.58; Si -0.30 3.83 6.90; Al 6.19 -2.42 -4.27; Ir -7.33 2.03 -2.21; Ir -4.31 1.82 -6.41; Al -2.81 3.93 -6.36; Ir -7.35 -2.60 -2.14; Ir -4.31 -2.42 -6.40; O -6.69 -3.76 2.62; Al 3.17 3.93 -6.36; O -7.26 -1.27 3.43; Si -6.64 -2.70 3.84; Ir 4.67 1.82 -6.41; Ir 4.67 -2.43 -6.41; O -1.11 -3.40 7.52; O -1.91 -1.04 8.11; Si 5.92 -2.67 5.47; O -3.62 0.89 7.66; Ir -7.32 -0.29 -4.35; Si -6.46 1.68 5.35; O -4.30 -3.97 6.28; Ir -1.30 -0.30 -8.50; Al -5.79 -0.30 -6.36; Ir 1.69 -0.32 -8.49; O 0.53 3.14 8.08; Al 0.20 1.81 -8.54; O 2.97 -1.02 8.15; Al 6.15 -0.30 -6.37; Al 0.18 -2.42 -8.54; O 5.16 -3.91 6.13; O -7.53 2.18 4.26; Si 0.74 1.70 8.78; O 6.06 -1.45 6.52; Al -2.80 1.81 -8.54; Si 4.28 3.82 7.25; Si -1.74 -2.53 8.72; Al 3.17 1.82 -8.52; O -6.98 0.33 6.10; Al -2.79 -2.41 -8.53; O 3.25 -3.62 7.94; Ir -7.31 3.95 -4.30; Al 3.18 -2.42 -8.53; Ir -1.30 3.91 -8.50; Al -5.82 3.94 -6.34; O -6.33 2.81 6.48; Ir -4.29 -0.31 -8.47; Ir 1.68 3.94 -8.50; O -7.58 -3.21 5.04; Ir 4.67 -0.30 -8.47; Al 6.19 3.93 -6.35; O -0.50 1.19 9.64; Si 3.19 -2.38 8.97; Si -5.40 3.86 7.27; Ir -7.30 1.81 -6.41; O 6.01 0.78 7.85; Ir -7.30 -2.42 -6.42; Si 6.99 -0.32 7.18; Si -4.26 1.63 8.94; O -4.69 3.11 8.49; O 2.00 1.87 9.82; O -3.12 -3.16 9.21; Ir -4.30 3.94 -8.48; O -0.79 -2.44 10.06; Ir 4.67 3.92 -8.48; Al -5.78 1.82 -8.51; O 5.31 3.29 8.38; O 2.00 -2.63 10.06; Al -5.80 -2.41 -8.53; Al 0.23 -0.31 -10.64; Al 6.17 1.82 -8.52; O -6.40 -3.48 7.88; Al 6.18 -2.42 -8.51; Ir -1.29 1.80 -10.62; Si 5.77 1.88 9.00; O -3.24 1.80 10.22; Ir 1.69 1.81 -10.59; Ir -1.28 -2.43 -10.60; O -7.09 -1.02 8.35; O -5.49 0.79 9.54; Ir 1.69 -2.44 -10.63; Al -2.77 -0.34 -10.68; Al 3.20 -0.30 -10.60; O 4.57 -2.29 9.85; O 4.66 1.42 10.14; Al 0.20 3.91 -10.70; Al -0.40 0.95 11.37; Ir 7.67 -0.30 -8.47; Al 2.89 0.94 11.04; Si -6.67 -2.40 9.02; Ir -4.28 1.80 -10.59; Al -2.81 3.94 -10.57; Ir -4.30 -2.39 -10.58; Ir 4.68 1.81 -10.58; O -5.43 -2.46 10.12; Al 3.21 3.90 -10.61; Ir 4.68 -2.42 -10.57; Ir -7.28 3.93 -8.47; Al -3.71 -3.20 10.83; Ir 1.28 -1.03 11.80; Ir -1.73 -1.20 11.75; Al -0.31 -3.47 11.44; Al -5.80 -0.29 -10.55; Al -3.31 0.72 11.64; Ir 1.26 3.02 11.75; Al 6.20 -0.32 -10.58; Al 2.61 -3.35 11.60; O 7.13 2.04 9.88; Ir -1.99 3.16 11.80; Ir 4.18 -1.16 11.82; Al -5.77 3.92 -10.63; Al -6.59 1.04 10.86; O 7.18 -2.86 10.14; Al 5.59 -3.23 11.02; Al 6.19 3.94 -10.56; Ir -4.97 -1.11 11.81; Ir 4.23 3.20 11.82; Al 5.62 0.88 11.68; Ir -4.77 3.16 11.82; Ir 7.69 1.83 -10.54; Ir 7.68 -2.43 -10.59; Al -6.42 -3.39 11.56; Ir 7.18 -1.03 11.84; Ir 7.08 3.08 11.82"}, "notes_on_the_results": {"doubts": ["In r²SCAN, at the interface, the cell without the guest is magnetic, which may be an artefact.", "In PBEsol, at the interface, there's no value. Another form or spin state lies over 0.05 eV below r²SCAN's lowest there, in that method."]}, "run_times": ["relaxations with the learned potential PET-MAD, which propose the guest's sites, 4 runs (128 to 228 atoms): 137 to 918 s each on 16 vCPUs (AMD EPYC, Intel Xeon).", "r²SCAN relaxation, 5 runs (128 to 129 atoms): 102 to 458 s each on 8 vCPUs (AMD EPYC).", "r²SCAN single point, with a search for lower electronic states, in the DFT code (128 atoms): 34 s on one H200.", "r²SCAN single point, with a search for lower electronic states, in the DFT code, 2 runs (128 to 129 atoms): 322 to 432 s each on 16 vCPUs (AMD EPYC).", "PBEsol stresses of the perfect crystal, for its lattice, in the DFT code (2 atoms): 8 s on 16 vCPUs (AMD EPYC).", "PBEsol single point, with a search for lower electronic states, in the DFT code, 2 runs (128 to 129 atoms): 127 to 143 s each on 16 vCPUs (AMD EPYC).", "RPBE stresses of the perfect crystal, for its lattice, in the DFT code (2 atoms): 8 s on 16 vCPUs (AMD EPYC).", "RPBE single point, with a search for lower electronic states, in the DFT code (129 atoms): 150 s on 16 vCPUs (AMD EPYC).", "RPBE single point, with a search for lower electronic states, in the DFT code (128 atoms): 27 s on one H200.", "r²SCAN relaxation, 3 runs (228 to 433 atoms): 24 to 26 s each on one H100.", "r²SCAN relaxation, 14 runs (228 to 229 atoms): 240 to 1,241 s each on 16 vCPUs (AMD EPYC, Intel Xeon).", "r²SCAN single point, with a search for lower electronic states, in the DFT code, 7 runs (129 to 433 atoms): 47 to 191 s each on one H100.", "r²SCAN single point, with a search for lower electronic states, in the DFT code, 6 runs (229 atoms): 820 to 3,163 s each on 32 vCPUs (AMD EPYC, Intel Xeon).", "PBEsol single point, with a search for lower electronic states, in the DFT code (229 atoms): 386 s on 32 vCPUs (Intel Xeon).", "PBEsol single point, with a search for lower electronic states, in the DFT code, 3 runs (228 to 229 atoms): 33 to 45 s each on one H100.", "RPBE single point, with a search for lower electronic states, in the DFT code (229 atoms): 396 s on 32 vCPUs (AMD EPYC).", "RPBE single point, with a search for lower electronic states, in the DFT code, 3 runs (228 to 229 atoms): 39 to 60 s each on one H100."]}